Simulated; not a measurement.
{"film": "amorphous In–Ga oxide (In:Ga = 1:1)", "defect": "an oxygen vacancy", "series": "Oxygen vacancies in amorphous In–Ga oxide (In:Ga = 1:1), from site to site", "method": "Plane-wave PAW DFT in our DFT code, at the one k-point (¼, ¼, ¼) and at the film's own fixed lattice. r²SCAN found the structures, with the middle of a smooth cutoff at 330 eV in the searches and then at 540 eV. HSE06, DD-PBE0 and HISS are single points at those structures, at 510 eV. DD-PBE0 has 1/ε∞ = 0.275 of exact exchange, by the film's calculated ε∞, and HISS is a double range-separated hybrid. An even number of electrons was relaxed without spin, and then tested for a lower magnetic state in r²SCAN, but in the hybrids only at saddles with a narrow gap. \"HSE06, relaxed\" is no single point, but has each structure converged again in HSE06. At each charge DFT relaxed starting structures about the site, and for a full shell that stayed there a learned potential proposed more. The lowest form at the site was taken, which needn't be the lowest in the cell. Where hops were searched, it then settled, step by step, into any lower minimum that it reaches with its electrons kept, either over less than 0.2 eV or, if that minimum is no hop away, by a way no higher than its lowest hop. Values are for the settled form unless they say otherwise. A vacancy lies at that O site of the perfect film which is left over when all O are matched to those by the least movement, so it can move while trapped electrons stay on some of the same metals. An ionised one often settles at another site, and its main level then includes that move. Annealing, which wasn't done, would let an ionised one find lower sites and the glass close up further about it, and so raise its levels. A formation energy has the Fermi level at the conduction edge, counts O from ½O₂ and H from ½H₂ at rest, and has Kumagai and Oba's correction for a charge's images. A level (q/q′) is the Fermi level at which those charges tie. Levels are counted from the same method's conduction edge in the perfect cell, with its atoms at rest, so a negative one is in the gap and a positive one in the band. That edge is at Γ, from a 2×2×2 mesh. Electrons that spread over more than a quarter of the atoms are the band's, and give no value. Atoms' shares and charges, lengths and harmonic wavenumbers are r²SCAN's. A free energy adds the ideal gas and three modes for each atom that comes or goes, and no other change in the film's vibrations or edges. To see whether the glass itself had relaxed, each full shell's form was undone, with any missing O put back in the best of up to 25 holes. A form one hop away wasn't, and may include such a gain. It's the end of one of the lowest few hops, and others may end lower. In, Ga and Zn count as bonded to O within 2.65, 2.35 and 2.5 Å, and to H within 2.45, 2.2 and 2.25. A bond to O is broken or made if it passes that by 0.15 Å on both sides. Coordinates are in Å from the O, the vacant site, the H or the middle of two H.", "film's_making": "The film is modelled by 8 cubic, periodic and stoichiometric cells of 180 atoms, with no surface and no hydrogen of their own. A learned potential cooled each from a melt, at 10 K/ps from 1,900 to 700 K, at no pressure. r²SCAN relaxed the cells to zero pressure, though a cube keeps a shear stress of about 1 GPa, and aged them: it put a vacancy (neutral, and +2) or a proton at each O, or a hydride beside each metal atom, relaxed, undid that and relaxed again, and kept any form that was over 0.04 eV lower with no O–O or metal–metal bond. A wider search can still find lower ones. A sputtered or ALD film isn't made so, and its structure may differ.", "known_errors": "At 34 sites r²SCAN's search was repeated with twice the effort and another seed. Of their 60 forms, 49 kept their energy within 0.05 eV. Seven came out lower, by up to 0.4 eV (about 30% of r²SCAN's gap), and four higher, by up to 0.75. Forms in five compositions were relaxed again in cells eight times as large, in r²SCAN at the lower cutoff and with no new search. Some bare vacancies then gave their electrons to the band, and fell by 0.4 to 1.5 eV (30% of r²SCAN's gap or more), so the small cell can hold forms that a film wouldn't. They were all three neutral ones whose filled level lay within 0.3 eV of the conduction edge, three of 13 from there to 0.7, and seven of nine at +1 within 0.6, but none of 13 deeper forms. With electrons kept at the defect, 39 levels moved by 0.05 eV (root mean square; 4% of that gap), and 81 formation energies by 0.06, but 20 others, in which more than five atoms move over 0.5 Å, by 0.18 (15%). At the same structures, 16 r²SCAN levels differed in VASP by 0.04 eV, and 40 formation energies by 0.07 (root mean squares; 3 and 5% of the gap). From each method's conduction edge, 29 levels lay on average 0.57 eV higher in r²SCAN than in the RPA with G₀W₀'s edge, and 0.40 higher in HSE06 (19 and 14% of G₀W₀'s gap). DD-PBE0's and HISS's differed from the RPA's by 2 and 5% of it (root mean squares), though their gaps are 17% wider. Where the ionised vacancy barely stays at its site, how far it settles depends on the search. ", "lab_check": "We found no measured thermodynamic level or formation energy of this defect in an amorphous film, so those and their trends with composition are unchecked. In crystalline ZnO, each method makes the vacancy deep, with no stable +1 charge, as is observed. Its filled level's depth there was 32% (1.0 eV) less than its absorption peak's energy in HSE06, which misses our bar of 0.8 eV, and 9 to 11% less in DD-PBE0 and HISS. With no bar set, 53 neutral vacancies' filled levels in amorphous InGaZnO₄ were compared with the mean optical depths of states in two sorts of transistor, which were put down to vacancies only by comparison with DFT. On average HSE06's were 17 and 31% too shallow, DD-PBE0's 36 and 13% too deep, and HISS's within 15%. HSE06's gap of amorphous InGaZnO₄ is 21% under measured ones, and DD-PBE0's and HISS's are 8 to 9% over.", "cell": {"atoms": "In36 Ga36 O108", "side_Å": 13.21, "film's_density_g/cm³": 6.02}, "site": "cell 2, site 170 (In2Ga), an O that was chosen at random, apart from its cell's others", "that_O_in_the_perfect_film": {"its_metals_(and_how_many_O_each_has)": "Ga at 1.81 Å (4 O), In at 2.05 Å (5 O), In at 2.21 Å (6 O)", "Bader_charge_e": -1.3, "electron's_potential_energy_over_the_mean_at_O_eV": 0.33, "atoms_within_3.5_Å_xyz": "O 0.00 0.00 0.00; Ga -0.29 -0.92 1.53; In 1.92 0.37 -0.62; In -1.88 1.15 0.17; O -1.90 -0.13 1.99; O 0.93 1.83 -1.88; O -2.87 -0.58 -0.45; O -1.05 -2.57 1.10; O -0.80 2.83 0.60; O 1.17 -0.80 2.65; O 2.64 -1.49 0.31; Ga -0.38 1.03 -2.92; O -0.61 -0.77 -2.99; Ga 0.83 -1.82 -2.48; O -1.92 1.75 -2.03; O 2.34 -0.81 -2.35; O 0.54 -3.17 -1.31"}, "cell's_gap_eV": {"r²SCAN": 1.57, "HSE06": 2.59, "DD-PBE0": 3.52, "HISS": 3.54, "HSE06, relaxed": 2.65}, "calculated_static_permittivity_in_the_correction": 12.9, "charges": [{"charge": "+2", "starting_structures": "29, of which 2 went to another place or bonding", "film's_change": {"furthest_move": "O by 1.09 Å", "move_over_0.5_Å": "4 O and 2 Ga", "bonds_broken": "1 In–O and 2 Ga–O", "bonds_made": "1 In–O and 3 Ga–O"}, "atoms_within_3.5_Å_xyz": "O 0.52 1.43 -1.48; In 2.08 0.28 -0.72; In -2.02 1.24 0.28; O 1.24 -0.53 2.29; O -1.96 -0.14 1.94; Ga -0.53 -1.19 2.46; O -0.98 -2.49 0.97; O -2.76 -0.52 -0.52; O -0.75 2.76 0.66; Ga -0.61 0.88 -2.88; O 2.70 -1.50 0.14; O -0.73 -0.93 -2.99; Ga 0.85 -1.85 -2.67; O -2.15 1.63 -2.06; Ga -2.76 -1.87 0.75", "formation_energy_eV": {"r²SCAN": 2.72, "HSE06": 2.88, "DD-PBE0": 3.73, "HISS": 4.01, "HSE06, relaxed": 3.0}, "of_which_the_images'_correction_in_r²SCAN_eV": 0.38}, {"charge": "+1", "starting_structures": "5, of which 2 gave electrons to the conduction band", "trapped_electrons": {"of_the_highest_filled_level": "Ga with 3 O has 25% (and gains 0.40 e), In with 4 O has 16% (and gains 0.29 e)", "closest_of_those_metals": "Ga–In at 2.95 Å, against 3.34 in the perfect film"}, "film's_change": {"furthest_move": "In by 0.82 Å", "move_over_0.5_Å": "1 In and 3 O", "bonds_broken": "2 In–O", "bonds_made": "2 In–O"}, "trapped_electrons'_Kohn–Sham_level_eV": {"r²SCAN": -1.23, "HSE06": -1.88, "DD-PBE0": -2.76, "HISS": -2.58, "HSE06, relaxed": -1.85}, "formation_energy_eV": {"r²SCAN": 3.81, "HSE06": 3.85, "DD-PBE0": 4.3, "HISS": 4.56, "HSE06, relaxed": 3.93}, "of_which_the_images'_correction_in_r²SCAN_eV": 0.11}, {"charge": "0", "starting_structures": "38, of which 8 gave electrons to the conduction band", "trapped_electrons": {"of_the_highest_filled_level": "Ga with 3 O has 19% (and gains 0.56 e), In with 3 O has 18% (and gains 0.60 e)", "closest_of_those_metals": "Ga–In at 2.62 Å, against 3.34 in the perfect film"}, "film's_change": {"furthest_move": "In by 0.80 Å", "move_over_0.5_Å": "2 In and 5 O", "bonds_broken": "2 In–O", "bonds_made": "4 In–O and 1 Ga–O"}, "atoms_within_3.5_Å_xyz": "Ga 0.05 -0.78 1.30; In 1.60 0.38 -0.46; O 0.55 1.71 -1.78; O -1.25 0.14 2.22; O -2.69 -0.37 -0.05; In -2.13 1.44 0.88; O -0.88 -2.44 1.12; O -0.66 2.82 0.60; O -0.59 -0.90 -2.93; Ga -0.68 0.93 -2.93; O 1.27 -0.84 2.78; Ga 0.95 -1.86 -2.47; O 2.40 -0.81 -2.13; O 2.64 -1.97 0.50; Ga -2.71 -1.99 0.79", "trapped_electrons'_Kohn–Sham_level_eV": {"r²SCAN": -1.27, "HSE06": -1.96, "DD-PBE0": -2.83, "HISS": -2.61, "HSE06, relaxed": -2.03}, "formation_energy_eV": {"r²SCAN": 2.98, "HSE06": 2.82, "DD-PBE0": 2.9, "HISS": 3.34, "HSE06, relaxed": 2.81}, "a_lower_form_one_hop_away": {"hop": "the vacancy moves", "barrier_in_r²SCAN_eV": 1.79, "formation_energy_eV": {"r²SCAN": 2.9, "HSE06": 2.61, "DD-PBE0": 2.65, "HISS": 2.93}}}], "level_(+2/0)_from_the_conduction_edge_eV": {"r²SCAN": 0.13, "HSE06": -0.03, "DD-PBE0": -0.42, "HISS": -0.34, "HSE06, relaxed": -0.1}, "that_level_with_the_lower_forms_one_hop_away_eV": {"r²SCAN": 0.09, "HSE06": -0.14, "DD-PBE0": -0.54, "HISS": -0.54}, "stable_charge_at_the_conduction_edge,_before_any_hop": {"r²SCAN": "+2", "HSE06": "0", "DD-PBE0": "0", "HISS": "0", "HSE06, relaxed": "0"}, "those_methods_agree_on_it": false, "levels_with_every_charge_at_the_chosen_site_eV": {"(+2/+1)": {"r²SCAN": 1.08, "HSE06": 0.97, "DD-PBE0": 0.57, "HISS": 0.55, "HSE06, relaxed": 0.93}, "(+1/0)": {"r²SCAN": -0.83, "HSE06": -1.03, "DD-PBE0": -1.4, "HISS": -1.22, "HSE06, relaxed": -1.12}}, "correlation_energy_U_there,_the_second_electron's_level_less_the_first's_eV": {"r²SCAN": -1.91, "HSE06": -1.99, "DD-PBE0": -1.97, "HISS": -1.77, "HSE06, relaxed": -2.04}, "notes": ["At charge +2, the film doesn't go back once the defect is undone, but in r²SCAN stays 0.30 eV over where it began.", "At charge +1, the program warns of unconfirmed_state in HSE06, DD-PBE0, HISS and relaxed HSE06."], "note_on_the_runs": "A run of rough relaxations has up to four, with the time of all and the steps of the longest.", "run_times": ["rough r²SCAN relaxations of a search, in our DFT code, 36 runs (179 to 180 atoms): 43 to 949 s each on 8 vCPUs (AMD EPYC, Intel Xeon).", "relaxations with a learned potential, and not DFT, 2 runs (179 atoms): 7 s each on one shared H100.", "r²SCAN relaxation and single point, in our DFT code, 6 runs (179 to 180 atoms): 189 to 1,779 s each on 8 vCPUs (AMD EPYC, Intel Xeon).", "single points in HSE06, DD-PBE0, HISS, with the search for lower states, in our DFT code, 3 runs (179 to 180 atoms): 53 to 56 s each on one H200.", "HSE06 relaxation and single point, in our DFT code, 3 runs (179 to 180 atoms): 21 to 31 s each on one H200.", "rough r²SCAN relaxations of a search, in our DFT code, 2 runs (179 atoms): 214 to 420 s each on 4 vCPUs (AMD EPYC, Intel Xeon).", "single points in HSE06, DD-PBE0, HISS, with the search for lower states, in our DFT code (179 atoms): 194 s on one H100.", "HSE06 relaxation and single point, in our DFT code (179 atoms): 75 s on one H100.", "the molecule O₂ in each method, in our DFT code (2 atoms): 256 s on 8 vCPUs (AMD EPYC).", "r²SCAN force constants by finite differences, in our DFT code (180 atoms): 345 s on 8 vCPUs (AMD EPYC).", "single points in r²SCAN, HSE06, DD-PBE0, HISS, with the search for lower states, in our DFT code (180 atoms): 158 s on one H200.", "single points in HSE06, with the search for lower states, in our DFT code (180 atoms): 37 s on one H200."]}